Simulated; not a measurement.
{"formula": "BaNiF4", "space_group": "Cmc2_1", "property": "relaxed structure and ground state", "method": {"name": "r²SCAN+D3", "program": "dft", "in_general": "The crystal is relaxed with density functional theory in a plane-wave PAW code, using r²SCAN+D3, with spin. That is r²SCAN, a meta-GGA functional, with the D3(BJ) correction for dispersion forces. DFT starts from a learned potential's guess (PET-MAD or PET-OMat) where that lies near the starting structure, and from the starting structure too where the guess goes far. A few collinear magnetic orders are tried wherever a moment survives, and the relaxation keeps the starting symmetry unless such an order lowers it. All this is at 0 K, for perfectly ordered crystals, without zero-point energy, spin–orbit coupling or a Hubbard U. D3 adds an attraction between pairs of atoms, whose strength goes by their elements and their numbers of neighbours. It is used with Becke–Johnson damping and without its three-body term. D4 has one, but its pair terms differ too, since they depend on charges and have other fitted numbers. In the binding between layers, chains or molecules, that difference outweighed the triples in about half of 38 crystals that we compared. For some elements the pairs' strength can change abruptly with the number of neighbours, which put steps of up to 75 meV per atom in the energies of their measured crystals as we scaled the cells. Such steps turned up with Cr, Mn, Fe, Co, Ni, Ge, Mo, Tc, Ru, Pd, In, Sn, W, Re, Tl and Pb, though seldom with some of them."}, "notes": ["The dispersion term of r²SCAN+D3 can change abruptly with an atom's number of neighbours. As we scaled measured crystals' cells, this put steps of up to 15 meV per atom in the energies of some with Ni. We didn't check this crystal or its elements' references for such a step. One could make its cell and energy wrong."], "structure": {"cell": {"a": 4.156, "b": 14.319, "c": 5.761}, "sites": [["Ba", "4a", 0, 0.1434, 0], ["Ni", "4a", 0, 0.4103, 0.0338], ["F", "4a", 0, 0.0818, 0.5349], ["F", "4a", 0, 0.3013, 0.2391], ["F", "4a", 0, 0.329, 0.764], ["F", "4a", 0, 0.4769, 0.3398]], "relaxed_in": "r²SCAN+D3", "starting_structure": "a measured one from the Crystallography Open Database", "before_relaxation": {"space_group": "Cmc2_1", "cell": {"a": 4.159, "b": 14.492, "c": 5.808}, "sites": [["Ba", "4a", 0, 0.1458, 0], ["Ni", "4a", 0, 0.4122, 0.0363], ["F", "4a", 0, 0.0798, 0.5411], ["F", "4a", 0, 0.302, 0.2384], ["F", "4a", 0, 0.3329, 0.7665], ["F", "4a", 0, 0.4757, 0.3497]]}}, "values": {"volume_Å3_per_atom": 14.29, "density_g_per_cm3": 5.27, "formation_energy_eV_per_atom": -3.254, "band_gap_eV": 3.22, "least_direct_gap_eV": 3.22, "magnetic_order": "antiferromagnetic", "net_spin_moment_μB_per_formula_unit": 0.0, "largest_atomic_spin_moment_μB": 1.68}, "measured": ["Measured at an unlisted temperature: a = 4.159 Å, b = 14.492 Å and c = 5.808 Å (Kim et al., Journal of the American Chemical Society, 2010; COD 4103705). The relaxed volume is 2.1% smaller. In the measured cell, the relaxed fractional coordinates put every atom within 0.06 Å of its measured place."], "notes_on_the_results": {"notes": ["Relaxed BaNiF₄: space group Cmc2_1, 12 atoms in the primitive cell, 14.29 Å³ per atom, 5.27 g/cm³", "Neighbours: Ba has 11 F at 2.61 to 3.23 Å [2 more F at 3.72 Å]. Ni has 6 F at 1.94 to 2.08 Å [NiF₆ octahedron, angles 81 to 96°]. F1 has 2 Ni at 2.08 Å (174° apart) and 3 Ba (1 at 2.82, 1 at 3.21 and 1 at 3.23 Å). F2 has 1 Ni at 1.96 Å and 3 Ba (1 at 2.65 and 2 at 2.68 Å). F3 has 1 Ni at 1.94 Å and 3 Ba (2 at 2.61 and 1 at 2.99 Å). F4 has 2 Ni at 1.96 and 2.00 Å (153° apart) and 2 Ba at 2.85 Å. The shortest Ba–Ni distance is 3.48 Å and Ni–Ni 3.86 Å.", "Formation energy: −3.254 eV per atom, from bcc Ba (space group Im-3m), ferromagnetic fcc Ni (space group Fm-3m) and F₂ molecules.", "Magnetism: antiferromagnetic, with no net moment. Spins are opposed in all of the Ni–Ni pairs at 3.86 Å and in all at 4.16 Å. The spins form alternating (112) layers, 2.3 Å apart. The pairs that F bridges at over 140° are Ni–F–Ni at 3.86 Å (153°) and 4.16 Å (174°), all opposed. The moments within atomic spheres, whose radii are about 0.4 of each atom's shortest bond and so grow with it, are Ni ±1.68, F2 ±0.04, F3 ±0.04 μB.", "This is the lowest state found from ten collinear starts. On the structure relaxed from parallel spins, rougher runs with fewer k-points give the states these energies in meV per Ni, by the share of Ni–Ni pairs that are opposed: this order (all at 3.85 Å, all at 4.16 Å and half at 5.82 Å), −48; half at 3.85 Å, all at 4.16 Å and half at 5.82 Å, −39; none at 3.85 Å, all at 4.16 Å and half at 5.82 Å, −31; all at 3.85 Å, none at 4.16 Å and none at 5.82 Å, −18.2; parallel, 0. With each relaxed and with the full k-points, this state lies 50 meV per Ni below parallel spins. The list leaves out further states, from −18.2 up.", "Band gap (r²SCAN+D3): 3.22 eV, direct. That is in the zone of the magnetic cell, which is twice as large as the crystal's primitive cell and folds its bands."]}, "run_times": {"this_calculation": ["r²SCAN+D3 single point, 13 runs: from 8 s (12 atoms, 36 k-points, light settings) to 43 s (12 atoms, 216 k-points, spin-polarised) on 4 vCPUs, summing to 3.9 min.", "r²SCAN+D3 single point, 2 runs (24 atoms, spin-polarised): 5 s (18 k-points, light settings) and 18 s (120 k-points) on 16 vCPUs (AMD EPYC).", "r²SCAN+D3 relaxation (12 atoms, 48 k-points, spin-polarised, 6 steps): 57 s on 4 vCPUs (Intel Xeon).", "r²SCAN+D3 relaxation (24 atoms, 24 k-points, spin-polarised, 5 steps): 17 s on 16 vCPUs (Intel Xeon).", "r²SCAN+D3 single point with band energies, 2 runs (24 atoms, 120 k-points, spin-polarised): 32 s (bands at 25 k-points) and 57 s (bands at 85 k-points) on 16 vCPUs (AMD EPYC).", "s-dftd3, D3 dispersion energies at several volumes (12 atoms): 1 s on 4 vCPUs (Intel Xeon).", "Together these used 54 vCPU-minutes."]}}